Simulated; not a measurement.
{"formula": "Ti2Pd3Au6", "space_group": "C2/m", "property": "electric field gradients and quadrupole couplings", "method": {"name": "r²SCAN", "program": "our DFT code", "known_error": "These runs use's own PAW data, which differ from the ground state's."}, "notes": ["The gradients are for atoms at rest. Vzz is the tensor's principal value of largest size. A coupling is the size of eQVzz/h, for the isotope's tabulated quadrupole moment Q (Stone, IAEA, INDC(NDS)-0833, 2021). A site's number counts its element's sites in the structure's order.", "Spin–orbit coupling is left out, which can move the gradients at and beside Au. In our tests it moved some heavy elements' by next to nothing, and Bi's in Bi₂Se₃ by over half."], "caution": "Some of these results are doubtful; see the notes after them.", "structure": {"cell": {"a": 9.106, "b": 3.9, "c": 10.408, "beta": 105}, "sites": [["Ti", "4i", 0.187, 0, 0.2784], ["Pd", "2a", 0, 0, 0], ["Pd", "4i", 0.0961, 0, 0.6414], ["Au", "4i", 0.2761, 0, 0.904], ["Au", "4i", 0.3623, 0, 0.5463], ["Au", "4i", 0.4585, 0, 0.1842]], "relaxed_in": "r²SCAN", "starting_structure": "a guess, made by putting other elements into another crystal's structure, and relaxing or resizing it with learned potentials"}, "values": {"sites": {"Ti": {"Vzz_1e21_V_per_m2": -1.52, "asymmetry": 0.65, "isotope": "49Ti", "quadrupole_coupling_size_MHz": 9.08, "highest_NQR_line_MHz": 1.86}, "Pd1": {"Vzz_1e21_V_per_m2": 6.43, "asymmetry": 0.09, "isotope": "105Pd", "quadrupole_coupling_size_MHz": 103, "highest_NQR_line_MHz": 30.7}, "Pd2": {"Vzz_1e21_V_per_m2": -3.75, "asymmetry": 0.33, "isotope": "105Pd", "quadrupole_coupling_size_MHz": 59.9, "highest_NQR_line_MHz": 17.6}, "Au1": {"Vzz_1e21_V_per_m2": -13.5, "asymmetry": 0.36, "Vzz_axis": "at 41° to its shortest bond (to Au)", "isotope": "197Au", "quadrupole_coupling_size_MHz": 179, "highest_NQR_line_MHz": 91.3}, "Au2": {"Vzz_1e21_V_per_m2": -6.81, "asymmetry": 0.14, "Vzz_axis": "along a", "isotope": "197Au", "quadrupole_coupling_size_MHz": 90.1, "highest_NQR_line_MHz": 45.2}, "Au3": {"Vzz_1e21_V_per_m2": -6.62, "asymmetry": 0.36, "Vzz_axis": "at 44° to its shortest bond (to Pd)", "isotope": "197Au", "quadrupole_coupling_size_MHz": 87.6, "highest_NQR_line_MHz": 44.7}}}, "ground_state": {"method": "r²SCAN", "program": "our DFT code", "energy_above_hull_meV_per_atom": 0, "magnetic_order": "none"}, "notes_on_the_results": {"notes": ["By Löwdin's projections in our DFT code, Au1's d orbitals hold 9.69 electrons, and dxy + dx²−y² − (dxz + dyz)/2 − dz² is −0.03, with z along the axis of Vzz; Au2's d orbitals hold 9.64 electrons, and dxy + dx²−y² − (dxz + dyz)/2 − dz² is −0.04, with z along the axis of Vzz; Au3's d orbitals hold 9.64 electrons, and dxy + dx²−y² − (dxz + dyz)/2 − dz² is −0.02, with z along the axis of Vzz. These counts move charge from anions to cations, so they compare only between sites with like neighbours, and to about 0.03 electron. A positive imbalance makes Vzz more positive, but uneven p orbitals, which aren't counted, often outweigh it.", "The gradient at Pd1 and Pd2 is what is left of large parts that cancel. In our repeats of gradients over 0.3 × 10²¹ V/m² that passed our other checks, our DFT code's and VASP's sizes differed by over a quarter at 3 of 36 sites of Pd.", "The gradient at Au1, Au2 and Au3 is less sure than the known error says. Those of linear gold(I) were 11 to 38% too small, and those of square-planar gold(III) up to 1.9 mm/s off, most of all where the measured one is near zero.", "At Ti, Pd1 and Pd2, a coarser mesh of k-points may change the gradient by up to a quarter, or by 0.04 × 10²¹ V/m² where it is small."]}, "run_times": {"this_property": ["Our DFT code, r²SCAN single point with electric field gradients (11 atoms, 1,080 k-points): 56 s on 16 vCPUs (Intel Xeon).", "Our DFT code, r²SCAN single point with electric field gradients on a coarser k-mesh as a check (11 atoms, 540 k-points): 44 s on 4 vCPUs (Intel Xeon).", "Our DFT code, r²SCAN single point (11 atoms, 540 k-points): 25 s on 16 vCPUs (AMD EPYC).", "Together these used 25 vCPU-minutes."]}}